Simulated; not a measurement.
{"formula": "Nb3Si(PO4)6", "space_group": "R3", "property": "dielectric response", "method": {"name": "PBEsol+U (U = 3.5 eV on Nb) perturbation theory, at 0 K, in its magnetic order", "program": "dft", "known_error": "In our tests of PBEsol on magnetic insulators, nearly all with a U, the electronic permittivity was typically 17% above the measured one (17 crystals, whose mean errors ran from 5 to 40%), and the static one typically 15% off, mostly too high, and at worst by about 43% (19, many measured at room temperature), but no tested crystal had a moment on a 4d or 5d metal."}, "notes": ["The indices and the reflectance, at normal incidence, hold well below the gap and above the vibrations, and the polarisability is by Clausius and Mossotti's relation. A single permittivity is a mean over directions, and the single index and the reflectance follow from the mean electronic permittivity. The principal indices are listed lowest first, and the birefringence is their spread.", "Tensors have x along a and y in the plane of a and b, and a Born tensor is that of the atom at its site's listed position, with a row for each direction of the field. An element's sites are numbered in the structure's order.", "The listed frequencies are harmonic, at Γ and transverse, with each degenerate set given once, and a negative one is imaginary. Stability away from Γ wasn't calculated.", "The remaining notes are on the crystal's structure and ground state.", "r²SCAN can choose the wrong magnetic order, or give one to a crystal that really has none."], "caution": "Some of these results are doubtful; see the notes after them.", "values": {"static_permittivity": null, "electronic_permittivity": 3.42, "ionic_permittivity": null, "refractive_index": 1.85, "principal_refractive_indices": [1.819, 1.865, 1.865], "birefringence": 0.045, "reflectance_below_the_gap": 0.089, "electronic_polarisability_Å3_per_formula_unit": 49.3, "static_permittivity_tensor": null, "electronic_permittivity_tensor": [[3.48, 0, 0], [0, 3.48, 0], [0, 0, 3.31]], "born_charges_e": [{"site": "Nb1", "mean": 7.2, "tensor": [[7.18, -0.01, 0], [0.01, 7.18, 0], [0, 0, 7.24]]}, {"site": "Nb2", "mean": 5.4, "tensor": [[5.55, 1.02, 0], [-1.02, 5.55, 0], [0, 0, 5.09]]}, {"site": "Nb3", "mean": 7.11, "tensor": [[7.37, 0.27, 0], [-0.27, 7.37, 0], [0, 0, 6.6]]}, {"site": "Si", "mean": 4.92, "tensor": [[4.96, -0.04, 0], [0.04, 4.96, 0], [0, 0, 4.83]]}, {"site": "P1", "mean": 4.52, "tensor": [[5.09, 0.47, -0.29], [0.51, 4.14, -0.44], [-1.24, 0.21, 4.34]]}, {"site": "P2", "mean": 4.68, "tensor": [[5.22, -0.72, -0.63], [0.44, 4.77, -0.37], [-0.7, -1.61, 4.05]]}, {"site": "O1", "mean": -2.29, "tensor": [[-1.56, 0.82, 0.99], [0.94, -2.58, -1.69], [0.85, -1.48, -2.71]]}, {"site": "O2", "mean": -2.31, "tensor": [[-1.68, 0.96, -1.16], [0.78, -2.64, 1.85], [-0.9, 1.23, -2.62]]}, {"site": "O3", "mean": -1.94, "tensor": [[-1.44, 0.6, 0.36], [0.59, -2.84, -0.63], [0.51, -0.88, -1.54]]}, {"site": "O4", "mean": -2.41, "tensor": [[-2.52, 1.67, -1.24], [1.24, -3.12, 1.03], [-0.8, 1.24, -1.58]]}, {"site": "O5", "mean": -2.4, "tensor": [[-1.49, -1.09, -0.45], [-1.4, -4.01, -1.3], [-0.77, -1.58, -1.7]]}, {"site": "O6", "mean": -2.41, "tensor": [[-4.27, 0.53, -1.31], [0.28, -1.16, 0.16], [-2.1, 0.2, -1.8]]}, {"site": "O7", "mean": -1.75, "tensor": [[-1.68, -1.06, -1.1], [-0.21, -1.37, -0.67], [-0.4, -0.98, -2.21]]}, {"site": "O8", "mean": -1.9, "tensor": [[-2.38, 0.04, -1.02], [-0.13, -1.18, 0], [-0.81, 0.16, -2.15]]}], "infrared_active_frequencies_cm-1": [-275, 55, 66, 119, 119, 133, 145, 156, 159, 167, 174, 178, 192, 195, 217, 236, 237, 246, 255, 261, 297, 297, 303, 309, 324, 335, 344, 362, 365, 376, 392, 401, 409, 419, 420, 447, 456, 480, 521, 542, 542, 564, 568, 574, 587, 594, 602, 611, 654, 667, 863, 915, 925, 938, 999, 1015, 1028, 1060, 1065, 1081, 1098, 1124, 1131, 1188, 1194, 1283], "permittivity_that_each_adds": null, "other_optical_frequencies_cm-1": [], "highest_polar_longitudinal_frequency_cm-1": 1285}, "structure": {"cell": {"a": 8.557, "c": 21.69}, "sites": [["Nb", "3a", 0, 0, 0], ["Nb", "3a", 0, 0, 0.2176], ["Nb", "3a", 0, 0, 0.498], ["Si", "3a", 0, 0, 0.7158], ["P", "9b", 0.0527, 0.3614, 0.7754], ["P", "9b", 0.0632, 0.6719, 0.2794], ["O", "9b", 0.0081, 0.1917, 0.0528], ["O", "9b", 0.036, 0.8389, 0.5542], ["O", "9b", 0.0172, 0.1726, 0.7645], ["O", "9b", 0.061, 0.8472, 0.2718], ["O", "9b", 0.153, 0.4629, 0.1175], ["O", "9b", 0.1505, 0.684, 0.6185], ["O", "9b", 0.1692, 0.4439, 0.8325], ["O", "9b", 0.1711, 0.6834, 0.3363]], "relaxed_in": "r²SCAN", "starting_structure": "a guess, made by putting other elements into another crystal's structure, and relaxing or resizing it with learned potentials"}, "ground_state": {"method": "r²SCAN", "program": "dft", "energy_above_hull_meV_per_atom": 3, "magnetic_order": "ferromagnetic", "kind_of_order_is_decided_in_this_method": false}, "notes_on_the_results": {"notes": ["In r²SCAN the gap is under 0.3 eV, so the crystal was relaxed again in PBEsol+U, with a U of 3.5 eV on Nb. These results are for that crystal, and the structure that is given is the one from which it began. The new cell is 0.8% larger, and its gap on the k-mesh is 1.38 eV.", "The least direct gap is only 1.39 eV in PBEsol+U, whose gaps are usually too narrow, so the electronic permittivity and the figures that grow with it may be too large. In our tests r²SCAN's ε∞ was 7% above measurement in GaAs, but 29% in Cu₂O, whose band edge has d states.", "The static permittivity is too unsure to count as a result. A vibration at Γ is imaginary, at 275i cm⁻¹, so in PBEsol+U the crystal would distort, unless zero-point motion or heat holds it. The ions' response holds only at a minimum. From the electrons and the real vibrations alone, the static permittivity would be 10.9 in the plane of a and b and 9.86 along c, with a mean of 10.6. That leaves out a polar vibration that came out imaginary or at zero, so a real crystal's value may be far higher for a field along that vibration's dipole.", "The lowest optical vibration's kinetic energy is 90% O, and the highest one's 69% O and 31% P.", "By site, the lowest vibration's kinetic energy is 52% O4 and 21% O7.", "With so narrow a gap the electronic permittivity can be far off.", "The remaining notes are on the crystal's structure and ground state.", "The magnetic order is undecided, since the lowest states are too close to rank with confidence. The spins lie 8.6 Å or more apart and hardly couple, so they would be paramagnetic at all but the lowest temperatures.", "Without a U, the gap in r²SCAN of a compound with moments on an open d shell can be several times too narrow."]}, "run_times": {"this_property": ["PBEsol+U single point, 2 runs (34 atoms, 3×3×3 k-mesh, spin-polarised): 22 to 46 s each on 4 vCPUs (Intel Xeon).", "PBEsol+U single point (34 atoms, 98 k-points, spin-polarised): 15 s on 16 vCPUs (AMD EPYC).", "PBEsol+U search for the lowest filling of the orbitals (34 atoms, 9 k-points, spin-polarised, light settings): 3.1 min on 4 vCPUs (Intel Xeon).", "PBEsol+U relaxation (34 atoms, 3×3×3 k-mesh, spin-polarised, 9 steps): 46 s on 16 vCPUs (Intel Xeon).", "PBEsol+U single point with band energies, 2 runs (34 atoms, 98 k-points, spin-polarised): 24 s (bands at 27 k-points) and 71 s (bands at 44 k-points) on 16 vCPUs.", "PBEsol+U DFPT Γ-point phonons, permittivity and Born charges with their ground state (34 atoms, 4×4×4 k-mesh, 4×4×4 k-mesh for the field's response in a reduced basis, spin-polarised): 65 min on 32 vCPUs (AMD EPYC).", "Together these used 36 vCPU-hours."]}}